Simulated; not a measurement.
{"formula": "Cu2CdSnSe3S", "space_group": "Cm", "property": "Seebeck coefficient against doping and temperature", "of": {"carriers": "electrons"}, "method": {"name": "Boltzmann equation at a constant relaxation time, on r²SCAN's bands with spin–orbit coupling", "program": "The DFT code and BoltzTraP2 26.3.1", "known_error": "In our tests on six undoped semimetals at 300 K, it had the wrong sign in four, and missed the measured coefficients by 9 to 177 μV/K. In later tests with the DFT code on ScAs and WSi₂, whose bands overlap by over 1 eV, it had the right signs, and missed their small coefficients by up to 7 μV/K. In our tests on 18 doped crystals with gaps under 1 eV in r²SCAN, it missed 76 measured coefficients by 24 μV/K in the median, and nine in ten by under 100."}, "notes": ["BoltzTraP2 interpolated the bands from 427 k-points that symmetry leaves distinct, and misses further points near the edges by about 3 meV.", "The undoped values hang on the gap, and the coefficient above all on the assumption that electrons and holes have the same relaxation time.", "Each mass is that of one parabolic band with as many electrons and the same conductivity or Seebeck coefficient. Those are of the electrons alone, and count the undoped crystal's own among them.", "The values without an axis are for grains of all orientations side by side. In so low a symmetry the axes are the conductivity's principal ones, which are found anew at each doping and temperature.", "While one sign of carrier conducts, the coefficient depends on how the relaxation time changes with energy, and not on its length. The second set of values has scattering in proportion to the density of states, which in doped crystals missed measurements by more, nearly always falling short, and sometimes had the wrong sign.", "Doping only moves the Fermi level in the static crystal's bands, which is crude at 10²¹ per cm³. Phonon drag and polarons are left out, and whether the crystal can be so doped or so heated isn't calculated.", "The remaining notes are on the crystal's structure and ground state.", "r²SCAN puts Cu's and Ag's filled d levels too high, so such a compound's gap is typically 0.6 to 1.1 eV too narrow, and can close."], "caution": "Some of these results are doubtful; see the notes after them.", "structure": {"cell": {"a": 8.172, "b": 8.185, "c": 6.962, "beta": 125.59}, "sites": [["Cu", "4b", 0, 0.2357, 0], ["Cd", "2a", 0.4854, 0, 0.4789], ["Sn", "2a", 0.9977, 0, 0.4849], ["Se", "2a", 0.6104, 0, 0.2018], ["Se", "4b", 0.1355, 0.2452, 0.7686], ["S", "2a", 0.0995, 0, 0.2129]], "relaxed_in": "r²SCAN", "starting_structure": "a calculated one from the Open Quantum Materials Database"}, "values": {"net_doping_per_cm3": [1e+18, 1e+19, 1e+20, 1e+21], "seebeck_coefficient_microvolt_per_K": {"300 K": [-109, -56, null, null], "600 K": [-75, -96, -66, null], "900 K": [-58, -83, -102, null]}, "seebeck_coefficient_with_scattering_by_density_of_states_microvolt_per_K": {"300 K": [-50, -4, null, null], "600 K": [-44, -19, 25, null], "900 K": [-36, -26, 23, null]}, "seebeck_coefficient_by_axis_microvolt_per_K": {"best conducting": {"300 K": [-110, -55, null, null], "600 K": [-84, -97, -60, null], "900 K": [-72, -90, -90, null]}, "second": {"300 K": [-103, -57, null, null], "600 K": [-61, -98, -70, null], "900 K": [-43, -74, -109, null]}, "third": {"300 K": [-113, -56, null, null], "600 K": [-77, -93, -69, null], "900 K": [-57, -84, -108, null]}}, "conductivity_over_relaxation_time_1e18_per_ohm_m_s": {"300 K": [0.48, 2.2, null, null], "600 K": [1.3, 2.2, 9.7, null], "900 K": [2.7, 3.1, 9.0, null]}, "conductivity_over_relaxation_time_by_axis_1e18_per_ohm_m_s": {"best conducting": {"300 K": [0.55, 2.5, null, null], "600 K": [1.5, 2.5, 11, null], "900 K": [3.0, 3.5, 9.7, null]}, "second": {"300 K": [0.45, 2.0, null, null], "600 K": [1.3, 2.0, 9.3, null], "900 K": [2.6, 3.0, 8.7, null]}, "third": {"300 K": [0.43, 2.0, null, null], "600 K": [1.2, 2.0, 9.1, null], "900 K": [2.6, 2.9, 8.5, null]}}, "undoped_seebeck_coefficient_microvolt_per_K": {"300 K": -100, "600 K": -67, "900 K": -55}, "undoped_seebeck_coefficient_with_scattering_by_density_of_states_microvolt_per_K": {"300 K": -81, "600 K": -47, "900 K": -37}, "undoped_seebeck_coefficient_by_axis_microvolt_per_K": {"best conducting": {"300 K": -104, "600 K": -78, "900 K": -69}, "second": {"300 K": -86, "600 K": -52, "900 K": -39}, "third": {"300 K": -110, "600 K": -70, "900 K": -53}}, "undoped_conductivity_over_relaxation_time_1e18_per_ohm_m_s": {"300 K": 0.32, "600 K": 1.3, "900 K": 2.7}, "undoped_conductivity_over_relaxation_time_by_axis_1e18_per_ohm_m_s": {"best conducting": {"300 K": 0.36, "600 K": 1.4, "900 K": 3.0}, "second": {"300 K": 0.3, "600 K": 1.2, "900 K": 2.6}, "third": {"300 K": 0.28, "600 K": 1.2, "900 K": 2.5}}, "undoped_carriers_of_each_sign_per_cm3": {"300 K": 7.3e+17, "600 K": 4.8e+18, "900 K": 1.5e+19}, "fermi_level_above_the_conduction_band_bottom_eV": {"300 K": [0.07, 0.21, null, null], "600 K": [0.12, 0.19, 0.48, null], "900 K": [0.18, 0.21, 0.44, null]}, "conductivity_mass_in_electron_masses": {"300 K": [0.077, 0.13, null, null], "600 K": [0.12, 0.15, 0.29, null], "900 K": [0.18, 0.19, 0.32, null]}, "seebeck_mass_in_electron_masses": {"300 K": [0.055, 0.088, null, null], "600 K": [0.083, 0.098, 0.24, null], "900 K": [0.12, 0.13, 0.27, null]}, "highest_power_factor_over_relaxation_time_1e10_W_per_m_K2_s": {"300 K": 0.76, "600 K": 4.5, "900 K": 11}, "doping_at_that_power_factor_per_cm3": {"300 K": 9e+19, "600 K": 1e+20, "900 K": 1e+20}, "seebeck_coefficient_at_that_power_factor_microvolt_per_K": {"300 K": -28, "600 K": -66, "900 K": -101}, "with_a_coefficient_of_at_least_100_microvolt_per_K": {"highest_power_factor_over_relaxation_time_1e10_W_per_m_K2_s": {"300 K": 0.64}, "doping_at_that_power_factor_per_cm3": {"300 K": 2e+18}, "seebeck_coefficient_at_that_power_factor_microvolt_per_K": {"300 K": -100}}, "gap_of_these_bands_eV": 0.05}, "ground_state": {"method": "r²SCAN", "program": "dft", "energy_above_hull_meV_per_atom": 13, "magnetic_order": "none"}, "notes_on_the_results": {"notes": ["The undoped crystal's own electrons and holes change the coefficient by 10 μV/K or more up to 10¹⁸ per cm³ at 300 K, up to 10¹⁹ at 600 K and up to 10¹⁹ at 900 K, and the second set's often at heavier doping and lower temperature too. Those values hang on the gap, and on giving electrons and holes the same relaxation time. r²SCAN usually makes a gap too narrow. HSE06 gives these bands a gap of 0.71 eV.", "The bands have a gap of 0.05 eV, against a gap of 0.07 eV without spin–orbit coupling. A narrow gap or an overlap can change much with the method, and these results with it.", "Within 0.3 eV of their bottom, the conduction bands have minima at Γ (one valley).", "A null Seebeck coefficient at one doping is where the Fermi level would lie over 0.5 eV beyond the gap, which wasn't calculated.", "The highest power factor is sought among the dopings of 10¹⁷ to 10²¹ per cm³ that give the coefficient the carriers' own sign, and leave the Fermi level within 0.5 eV of the gap. At 300, 600 and 900 K it is still rising at one of those limits. At 300 and 600 K its coefficient is under 100 μV/K in size, so the carriers' own conduction of heat would leave a poor thermoelectric."]}, "run_times": {"this_property": ["r²SCAN+SOC single point with band energies, 4 runs (8 atoms, 245 k-points): from 46 s (bands at 63 k-points) to 79 s (bands at 159 k-points) on 16 vCPUs (AMD EPYC), summing to 4.1 min.", "BoltzTraP2, band interpolation and Boltzmann transport (8 atoms, 12 bands, 427 irreducible k-points): 19 s on 4 vCPUs (Intel Xeon).", "BoltzTraP2, band interpolation and search for valleys (8 atoms, 12 bands, 427 irreducible k-points): 19 s on 4 vCPUs (Intel Xeon).", "Together these used 69 vCPU-minutes."]}}